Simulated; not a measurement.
{"conductor": "RhAl (CsCl type)", "boundary": "Σ57 (227)[1-10] symmetric tilt boundary", "disorientation_deg": 44.0, "series": ["The resistance of grain boundaries in RhAl (CsCl type): symmetric tilt about [1-10]", "The resistance of the Σ57 (227)[1-10] symmetric tilt boundary in cubic conductors"], "method": "Landauer transmission at zero bias between two semi-infinite perfect crystals, from plane-wave PAW DFT in our DFT code, in r²SCAN, PBEsol and LAK (the meta-GGA of Lebeda, Aschebrock and Kümmel), all on one structure. The junction's potential comes from a slab of 280 atoms, with about 15 Å or more of each crystal, k-points that span 57 Å or more, Fermi–Dirac occupations at 300 K and no search for lower electronic states. Each crystal's potential comes from a bulk run of its own. The plane waves fade out smoothly around 450 eV in r²SCAN, 360 eV in PBEsol and 570 eV in LAK. The conductance per area, G, is averaged over the electrons' energies at 300 K, with the atoms at rest, and is summed over 501 inequivalent k-points in r²SCAN, which the program refined. With G₁ and G₂ the perfect crystals' ballistic conductances, the specific resistance is 1/G − (1/G₁ + 1/G₂)/2, a formula that takes the arriving electrons' directions to be randomised. 1 fΩ m² is 10⁻¹⁵ Ω m². In r²SCAN, PBEsol and LAK we left out the program's second self-consistent run, at 300 K and on refined k-points.", "structure_found_by": "The clean boundary is flat, ordered and at 0 K. 531 trials on interatomic potentials, ranked by the learned potential PET-MAD, proposed its forms, at the crystal's own composition. r²SCAN relaxed the best in a periodic bicrystal, whose boundaries are about 14 Å apart, and this is the lowest that ended soundly, or the simplest that ties with it. It was then set between two perfect crystals at r²SCAN's lattice, which were held at the offset of that bicrystal's grains, and r²SCAN relaxed the 26 Å between them again, in a slab with about 7 Å or more of each.", "tests": "On 15 ordered grain boundaries in 11 conductors, 25 Å of each crystal in the slab changed the resistance by at most 0.5%. Relaxing a region about 10 Å thicker around each of those boundaries changed its resistance by at most 2%. As a second code, SIESTA with TBtrans repeated 200 of our smaller ordered boundaries in PBEsol, on the same structures and by the same formula. Of those, 95 had a guest, and 183 were drawn at random. It gave no result on 2 more. Our DFT code's whole resistance differed from SIESTA's by a median 1.3%, and by at most 20%.", "lab_check": "We found no usable measurement of the resistance of a boundary or fault in such a compound. On elemental metals' clean boundaries this method missed its lab check, as in earlier studies, since real polycrystals resisted up to several times as much.", "doubts": ["Some of these results are doubtful; see the notes after them."], "results": {"r²SCAN": {"specific_resistance_fOhm_m2": 2.53, "conductance_per_fOhm_m2": 0.2094, "perfect_crystal's_ballistic_conductance_per_fOhm_m2": 0.445, "percent_of_channels_reflected": 53.0, "program's_estimate_of_the_k_sum's_error_in_the_conductance_percent": 0.6}, "PBEsol": {"specific_resistance_fOhm_m2": 2.41, "conductance_per_fOhm_m2": 0.2172, "perfect_crystal's_ballistic_conductance_per_fOhm_m2": 0.455, "percent_of_channels_reflected": 52.3, "program's_estimate_of_the_k_sum's_error_in_the_conductance_percent": 0.6}, "LAK": {"specific_resistance_fOhm_m2": 2.74, "conductance_per_fOhm_m2": 0.1977, "perfect_crystal's_ballistic_conductance_per_fOhm_m2": 0.431, "percent_of_channels_reflected": 54.1, "program's_estimate_of_the_k_sum's_error_in_the_conductance_percent": 0.7}}, "range_across_methods_as_percent_of_their_mean": 12.8, "resistivity_that_one_such_boundary_across_a_line_every_10_nm_would_add_uOhm_cm": {"r²SCAN": 25.3, "PBEsol": 24.1, "LAK": 27.4}, "copper_calculated_likewise": {"boundary": "Σ5 (210)[001] symmetric tilt boundary", "specific_resistance_fOhm_m2": {"r²SCAN": 0.142, "PBEsol": 0.14, "LAK": 0.146}, "this_boundary's_over_that": {"r²SCAN": 18, "PBEsol": 17, "LAK": 19}}, "the_boundary": {"about": "In r²SCAN, for the clean boundary in the periodic bicrystal. A bond joins unlike atoms within 3.22 Å. An atom is disturbed if its neighbours lie, as a root mean square, over a tenth of the shortest bond from their places in either grain.", "lattice_constants_A": [2.979, 2.979, 2.979], "energy_J_m2": 1.561, "excess_volume_A3_per_A2": 0.43, "repeat's_area_A2": 67.0, "the_boundary's_plane_is": "no mirror or glide plane", "disturbed_atoms_per_nm2": 35.8, "net_bonds_missing_per_nm2": 9.0, "shortest_distances_A": {"bicrystal": {"Al–Al": 2.64, "Al–Rh": 2.4, "Rh–Rh": 2.58}, "bulk": {"Al–Al": 2.98, "Al–Rh": 2.58, "Rh–Rh": 2.98}}}, "its_electrons": {"method": "r²SCAN", "percent_reflected_at_0.15_eV_below_the_Fermi_level_at_it_and_0.15_eV_above": [53, 53, 58], "least_and_most_Bader_charge_e": {"between_the_crystals": {"Rh": [-3.12, -1.3], "Al": [1.66, 2.16]}, "in_the_lower_crystal": {"Rh": -2.14, "Al": 2.15}}}, "structure": {"repeat_in_the_plane_A": [[4.2123, 0.0, 0.0], [-2.1061, 15.9011, 0.0]], "lower_crystal": {"fills_the_heights_below_A": 1.054, "vectors_A": [[4.2123, 0.0, 0.0], [2.1061, 15.9011, 0.0], [-2.1061, -6.9742, 0.3945]], "atoms_A": [["Rh", 1.053, 2.082, 4.703], ["Al", 1.053, 3.477, 6.873]]}, "atoms_between_A": [["Rh", 3.159, 1.245, 1.158], ["Al", 1.053, 5.703, 1.35], ["Rh", -1.053, 10.167, 1.547], ["Al", 1.053, 14.635, 1.74], ["Rh", 1.053, 3.194, 1.952], ["Al", 3.159, 7.652, 2.137], ["Rh", 1.053, 12.119, 2.334], ["Al", 1.053, 0.69, 2.538], ["Rh", 3.159, 5.143, 2.737], ["Al", 1.053, 9.601, 2.922], ["Rh", -1.053, 14.078, 3.118], ["Al", 3.159, 2.641, 3.337], ["Rh", 1.053, 7.09, 3.52], ["Al", -1.053, 11.558, 3.706], ["Rh", 3.159, 0.135, 3.91], ["Al", 1.053, 4.584, 4.128], ["Rh", -1.053, 9.038, 4.304], ["Al", 1.053, 13.52, 4.496], ["Rh", 1.053, 2.086, 4.715], ["Al", 3.159, 6.529, 4.914], ["Rh", 1.053, 10.998, 5.068], ["Al", -1.053, 15.479, 5.295], ["Rh", 3.159, 4.03, 5.519], ["Al", 1.053, 8.471, 5.685], ["Rh", -1.053, 12.955, 5.862], ["Al", 3.159, 1.532, 6.109], ["Rh", 1.053, 5.971, 6.289], ["Al", -1.053, 10.424, 6.456], ["Rh", 1.053, 14.921, 6.649], ["Al", 1.053, 3.474, 6.924], ["Rh", -1.053, 7.907, 7.08], ["Al", 1.053, 12.384, 7.233], ["Rh", 1.053, 0.976, 7.461], ["Al", 3.159, 5.41, 7.725], ["Rh", 1.053, 9.864, 7.8], ["Al", -1.053, 14.352, 8.031], ["Rh", 3.159, 2.915, 8.308], ["Al", 1.053, 7.334, 8.475], ["Rh", -1.053, 11.811, 8.588], ["Al", 3.159, 0.43, 8.875], ["Rh", 1.053, 4.854, 9.082], ["Al", -1.053, 9.286, 9.249], ["Rh", 1.053, 13.777, 9.355], ["Al", 1.053, 2.347, 9.726], ["Rh", 3.159, 6.783, 9.888], ["Al", 1.053, 11.214, 9.969], ["Rh", -1.053, 15.742, 10.153], ["Rh", 1.053, 8.704, 10.573], ["Al", 3.159, 4.267, 10.564], ["Al", -1.053, 13.14, 10.739], ["Rh", 3.159, 1.775, 11.11], ["Rh", -1.053, 10.664, 11.337], ["Al", 1.053, 6.261, 11.358], ["Al", 1.053, 15.208, 11.528], ["Rh", 1.053, 3.695, 11.889], ["Rh", 1.053, 12.575, 12.07], ["Al", -1.053, 8.089, 12.157], ["Al", 1.053, 1.243, 12.547], ["Rh", 3.159, 5.642, 12.638], ["Al", 1.053, 10.043, 12.679], ["Rh", -1.053, 14.559, 12.701], ["Al", 1.053, 5.116, 13.984], ["Rh", 3.159, 0.607, 13.979], ["Al", 1.053, 14.035, 13.989], ["Rh", -1.053, 9.703, 14.004], ["Al", -1.053, 12.161, 13.994], ["Al", 3.159, 3.178, 14.313], ["Rh", 1.053, 7.603, 14.432], ["Rh", -1.053, 14.585, 15.285], ["Al", 1.053, 10.158, 15.311], ["Rh", 3.159, 5.629, 15.375], ["Al", 1.053, 1.237, 15.418], ["Al", -1.053, 8.113, 15.876], ["Rh", 1.053, 12.623, 15.931], ["Rh", 1.053, 3.696, 16.08], ["Al", 1.053, 15.233, 16.455], ["Al", 1.053, 6.254, 16.659], ["Rh", -1.053, 10.715, 16.662], ["Rh", 3.159, 1.811, 16.845], ["Al", -1.053, 13.182, 17.261], ["Rh", 1.053, 8.728, 17.378], ["Al", 3.159, 4.293, 17.466], ["Rh", -1.053, 15.782, 17.831], ["Al", 1.053, 11.251, 18.022], ["Rh", 3.159, 6.801, 18.128], ["Al", 1.053, 2.37, 18.265], ["Rh", 1.053, 13.813, 18.638], ["Al", -1.053, 9.305, 18.726], ["Rh", 1.053, 4.869, 18.915], ["Al", 3.159, 0.452, 19.121], ["Rh", -1.053, 11.839, 19.406], ["Al", 1.053, 7.358, 19.511], ["Rh", 3.159, 2.931, 19.683], ["Al", -1.053, 14.379, 19.962], ["Rh", 1.053, 9.874, 20.157], ["Al", 3.159, 5.43, 20.283], ["Rh", 1.053, 0.999, 20.531], ["Al", 1.053, 12.408, 20.754], ["Rh", -1.053, 7.932, 20.914], ["Al", 1.053, 3.493, 21.075], ["Rh", 1.053, 14.944, 21.343], ["Al", -1.053, 10.442, 21.525], ["Rh", 1.053, 5.992, 21.703], ["Al", 3.159, 1.551, 21.887], ["Rh", -1.053, 12.975, 22.127], ["Al", 1.053, 8.492, 22.301], ["Rh", 3.159, 4.048, 22.473], ["Al", -1.053, 15.499, 22.698], ["Rh", 1.053, 11.013, 22.907], ["Al", 3.159, 6.551, 23.079], ["Rh", 1.053, 2.105, 23.278], ["Al", 1.053, 13.539, 23.492], ["Rh", -1.053, 9.06, 23.684], ["Al", 1.053, 4.605, 23.865], ["Rh", 3.159, 0.154, 24.08], ["Al", -1.053, 11.577, 24.279], ["Rh", 1.053, 7.111, 24.471], ["Al", 3.159, 2.66, 24.657], ["Rh", -1.053, 14.097, 24.87], ["Al", 1.053, 9.622, 25.065], ["Rh", 3.159, 5.164, 25.251], ["Al", 1.053, 0.71, 25.455], ["Rh", 1.053, 12.14, 25.652], ["Al", 3.159, 7.673, 25.854], ["Rh", 1.053, 3.215, 26.038], ["Al", 1.053, 14.657, 26.248], ["Rh", -1.053, 10.188, 26.438], ["Al", 1.053, 5.723, 26.645]], "upper_crystal": {"fills_the_heights_above_A": 26.737, "vectors_A": [[-4.2123, 0.0, 0.0], [-2.1061, -15.9011, 0.0], [2.1061, 6.9742, 0.3945]], "atoms_A": [["Rh", 1.053, 13.819, 18.551], ["Al", 1.053, 12.424, 20.72]]}}, "notes_on_the_results": {"doubts": ["In the transmission's longer slab r²SCAN leaves a force of 0.10 eV/Å on a relaxed atom."]}, "run_times": ["r²SCAN relaxation between two leads, in our DFT code (198 atoms): 220 s on 32 vCPUs (AMD EPYC).", "r²SCAN transmission in our DFT code (280 atoms): 4,435 s on 32 vCPUs (AMD EPYC).", "PBEsol transmission in our DFT code (280 atoms): 11,995 s on 32 vCPUs (Intel Xeon).", "LAK transmission in our DFT code, in which at least one calculation stopped for want of memory (280 atoms): 542 s on 32 vCPUs (AMD EPYC).", "LAK transmission in our DFT code (280 atoms): 431 s on one H100."]}